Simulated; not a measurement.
{"formula": "KCu2Cl4", "space_group": "Fddd", "property": "relaxed structure and formation energy", "method": {"name": "r²SCAN+rVV10", "program": "dft"}, "notes": ["A learned potential took the relaxation's first steps, and DFT finished it. No distortion of lower symmetry was looked for, except any that an order of spins or orbitals brings, so the crystal may be unstable against one.", "The hull is built from a list of measured and predicted phases of these elements, in the same method. Most of those were relaxed by a learned potential and then loosely by DFT, which in a few left the potential's cell as it was.", "In our tests the cohesive energies of 22 transition metals missed by 0.4 eV per atom on average, and a compound carries its elements' errors in proportion.", "The states at the Fermi level are averaged over about 0.1 eV.", "The formation energy is relative to bcc K, fcc Cu and Cl₂ molecules.", "r²SCAN binds monovalent Cu in halides too weakly against divalent Cu and the metal, by 0.3 to 0.5 eV for each Cu atom in our tests against measurement. So it makes the real CuCl, CuBr and CuI unstable, and halides with less Cu too stable.", "Without a U, r²SCAN+rVV10 can turn an insulating oxide or halide with moments into a metal.", "r²SCAN+rVV10 can give a metal moments that are too large, or that the real one lacks, and can choose the wrong order."], "caution": "Some of these results are doubtful; see the notes after them.", "structure": {"origin_choice": 2, "cell": {"a": 8.094, "b": 10.673, "c": 15.406}, "sites": [["K", "8a", 0.125, 0.125, 0.125], ["Cu", "16d", 0.5, 0.5, 0.5], ["Cl", "32h", 0.0315, 0.2868, 0.9736]], "relaxed_in": "r²SCAN+rVV10", "before_relaxation": {"source": "a calculated one from the Alexandria database", "space_group": "Fddd", "origin_choice": 2, "cell": {"a": 8.308, "b": 10.952, "c": 16.923}, "sites": [["K", "8a", 0.125, 0.125, 0.125], ["Cu", "16d", 0.5, 0.5, 0.5], ["Cl", "32h", 0.0338, 0.2947, 0.9837]]}}, "values": {"formation_energy_eV_per_atom": -1.139, "energy_above_hull_meV_per_atom": 62, "cohesive_energy_eV_per_atom": 3.2, "band_gap_eV": 0.0, "states_at_fermi_level_per_eV_per_atom": 0.8, "unenhanced_sommerfeld_coefficient_mJ_per_K2_per_mol_of_atoms": 1.88, "density_g_per_cm3": 3.07, "volume_Å3_per_atom": 23.76, "magnetic_order": "ferromagnetic", "kind_of_order_is_decided_in_this_method": false, "net_moment_μB_per_formula_unit": 1.0, "dimensions_of_bonding": 3, "is_polar": false, "nearest_neighbours_Å": {"Cu–Cl": 2.33, "K–Cl": 3.0}, "neighbours": {"K": "8 Cl (4 at 3.00 and 4 at 3.31 Å)", "Cu": "4 Cl (2 at 2.33 and 2 at 2.35 Å) [CuCl₄ square, angles 85 to 95°]", "Cl": "2 Cu at 2.33 and 2.35 Å (92° apart) and 2 K at 3.00 and 3.31 Å"}, "shortest_distances_of_other_pairs_Å": {"Cu–Cu": 3.35, "K–Cu": 3.83}, "lowest_mixture_of_other_formulas": [{"formula": "K2Cu2Cl5", "space_group": "Ima2", "share_of_atoms": 0.429, "formation_energy_eV_per_atom": -1.447, "structure_is_from": "Alexandria"}, {"formula": "Cu3Cl4", "space_group": "I-42m", "share_of_atoms": 0.333, "formation_energy_eV_per_atom": -0.725, "structure_is_from": "OQMD"}, {"formula": "KCuCl3", "space_group": "P2_1/c", "share_of_atoms": 0.238, "formation_energy_eV_per_atom": -1.425, "structure_is_from": "the Materials Project"}], "energy_above_that_mixture_meV_per_atom": 62}, "notes_on_the_results": {"notes": ["Through its 4 Cl, Cu shares edges with 2 Cu. That count leaves out K.", "No other structure of this formula was found to lie lower.", "The magnetic order is undecided, since the lowest states are too close to rank with confidence."], "on_the_method": {"known_error": "On compounds with a large volume per atom in our tests, it missed measured formation enthalpies by 0.06 eV per atom and volumes by 1.7% on average. Its competing phases and elements may have used any of our builds. Put on one zero, their energies agreed within 0.13 meV per atom in nine of ten, but about one magnetic run in fifty ended in another state."}}, "run_times": {"relaxation_and_ground_state": ["The learned potential PET-MAD, first guess at the structure, which DFT may not use (14 atoms): 19 s on 4 vCPUs (Intel Xeon).", "r²SCAN+rVV10 single point, 2 runs (14 atoms): 15 s (72 k-points, light settings) and 20 s (32 k-points, spin-polarised) on 4 vCPUs (Intel Xeon).", "r²SCAN+rVV10 single point, 23 runs (spin-polarised): from 8 s (14 atoms, 72 k-points, light settings) to 53 s (28 atoms, 64 k-points, light settings) on 16 vCPUs, summing to 7.8 min.", "r²SCAN+rVV10 relaxation (14 atoms, 128 k-points, spin-polarised, 7 steps): 41 s on 16 vCPUs (Intel Xeon).", "r²SCAN+rVV10 single point with band energies, 2 runs (14 atoms, 288 k-points, spin-polarised): 30 s (bands at 11 k-points) and 45 s (bands at 111 k-points) on 16 vCPUs (Intel Xeon).", "Together these used 2.7 vCPU-hours."]}}